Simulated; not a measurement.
{"material": "amorphous SiO₂/largely crystalline HfO₂ with an oxide layer of 50% Nb and 50% Ti", "family": "dipole layers between amorphous silica and largely crystalline hafnia", "design": {"dopant": "Nb", "codopant": "Ti", "share": 50}, "added_cations_1e14_per_cm2": {"Nb": 3.63, "Ti": 3.63}, "method": "Learned potentials made this structure. NEP89 quenched the two films, and PET-MAD relaxed them, and then, with every mass set to 25 u, melted the middle of the stack at 5000 K, held it at 3200 K for 4.5 ps, cooled it to 1400 K in 9 ps and then to 100 K, and relaxed it. r²SCAN at 500 eV (PAW, Γ point, dipole correction) then relaxed it for up to 12 steps, towards 0.12 eV/Å. Atoms tagged 0 stayed where the potentials put them, and those tagged 2 moved as one body. The undoped stacks' and crystalline oxides' values were calculated beforehand in the DFT code, with the same PAW files. A threshold shift is the vacuum step of a blank, which is the same stack with a layer of HfO₂, less this stack's.", "check_against_measurements": "This method missed its check: for six elements, differences between mean shifts were 0.32 V off, where 0.25 was allowed and predicting no change gives 0.44. That supports a large change's direction, and not its size. The other quantities are unchecked. No measured shift was compared for Nb. Measured with Ti alone, in other stacks: about +0.25 V for 1 nm of its oxide (Maeng et al., Applied Physics Letters 96, 082905, 2010).", "limits": "There is no silicon channel, gate metal or fixed charge, and the layer was put at the interface by hand. The potentials have no explicit long-range electrostatics. PET-MAD's energies favour large dipoles more than r²SCAN's do, so it probably exaggerates differences between layers. The slab's free faces can set its gap. The melt's height is fixed by an assumed volume for each oxide, which the added thickness mostly repeats.", "note": "This is one small glass. Its step scatters from glass to glass by 0.6 to 1.2 V, depending on the layer, so only the mean of many is a prediction. A state's shares are as the DFT code divides it among the atoms, and another division would give other shares.", "zero_of_the_shifts": "The blank only adds HfO₂ to HfO₂, which should shift nothing, yet its vacuum step lies 0.26 ± 0.05 V from that of the stack with no layer, for an unknown cause. So the zero of these shifts is unsure by about that much, and those from the blank were mostly more negative than the measured ones. This layer's mean shift is negative from the blank and positive from the stack with no layer, so the calculation doesn't show which way it moves a threshold.", "threshold_shift_of_all_cells_V": {"mean": -0.101, "standard_error": 0.06, "cells": 127, "mean_from_the_stack_with_no_layer": 0.162}, "r2SCAN": {"vacuum_step_hafnia_less_silica_eV": -1.492, "slab_gap_eV": 3.202, "highest_filled_state_shares": {"Si": 0.0, "O": 0.95, "Hf": 0.04, "Nb": 0.0, "Ti": 0.0}, "lowest_empty_state_shares": {"Si": 0.01, "O": 0.24, "Hf": 0.02, "Nb": 0.29, "Ti": 0.45}, "threshold_shift_V": -0.425, "largest_force_left_eV_per_angstrom": 0.105, "dopants": {"Nb": {"effective_coordination_number": 4.12, "oxygen_bond_angstrom": 1.887, "share_of_its_oxygens_on_Si": 0.12, "share_of_its_oxygens_on_Hf": 0.53}, "Ti": {"effective_coordination_number": 4.93, "oxygen_bond_angstrom": 1.899, "share_of_its_oxygens_on_Si": 0.29, "share_of_its_oxygens_on_Hf": 0.43}}, "Si_O_Si_bridges": 42, "oxygens_on_one_Si": 12, "O_O_bonds": 0}, "structure_from_the_learned_potentials": {"cell_angstrom": [10.5, 10.5, 29.0], "elements": "Si Si O O Si O Si O O O O O Si O O O Si O O O O Si O O Si O O O O O Si O O O O O O Si O O Si O O O Si O O O O O O Si O Si O O O Si O Si Si O Si Si Si Si Si O Si O Si O O O O Hf O Hf O O Hf O O Hf Hf Hf O Hf Hf O Hf O O O O O O O O Hf Hf O O O Hf Hf O Hf O O O O O Hf O O Hf Hf O O O Hf O O O O O Hf O O O Hf Hf O O O O Hf Hf Hf O O O O O Nb O O O O O O O O Ti O Ti Ti O O O O Nb O Ti Nb Nb O O O", "tags": "11101100101010010100111100111001100011101110011100100000011110100000011022212222111112112111122221212221221222112112221111211121112221221121212111111111111111111111111111", "positions_angstrom": [[0.888, 7.479, 10.271], [10.24, 4.698, 11.084], [9.84, 7.748, 9.723], [8.092, 8.083, 7.621], [0.058, 2.362, 8.908], [10.096, 8.582, 14.123], [3.524, 4.917, 7.647], [3.116, 3.634, 6.702], [1.28, 0.029, 12.96], [4.098, 6.416, 5.155], [3.178, 1.563, 15.419], [0.769, 2.7, 5.726], [2.192, 9.474, 12.13], [2.774, 8.664, 6.125], [2.64, 6.227, 7.288], [8.967, 0.378, 11.858], [5.498, 5.743, 5.787], [0.014, 3.381, 10.17], [1.29, 6.825, 5.199], [4.812, 10.078, 5.719], [4.943, 8.595, 9.629], [4.847, 3.686, 9.958], [0.796, 5.87, 10.586], [2.932, 10.043, 10.769], [6.309, 0.128, 5.913], [5.06, 5.32, 7.294], [5.958, 9.088, 11.903], [5.873, 8.603, 14.36], [5.216, 2.289, 9.181], [6.863, 2.955, 7.356], [2.055, 2.389, 6.682], [4.268, 3.607, 11.464], [2.196, 8.008, 9.364], [10.346, 6.828, 7.54], [1.585, 2.335, 8.24], [8.13, 5.674, 8.634], [8.194, 10.276, 15.257], [8.577, 0.445, 10.268], [7.611, 1.612, 9.638], [6.619, 6.899, 5.731], [0.218, 7.335, 14.939], [9.976, 0.885, 9.425], [3.632, 4.466, 9.186], [3.594, 10.123, 8.154], [2.75, 7.057, 5.894], [8.665, 5.143, 11.054], [6.21, 4.561, 10.093], [7.621, 9.606, 9.983], [6.418, 1.572, 5.154], [9.166, 7.465, 5.299], [4.855, 3.054, 13.904], [3.431, 10.082, 6.548], [10.021, 4.987, 5.789], [7.791, 7.989, 6.014], [2.642, 0.963, 6.184], [6.151, 4.342, 5.18], [6.517, 0.387, 7.498], [5.024, 9.334, 13.173], [1.146, 8.305, 11.651], [3.403, 9.164, 9.47], [4.019, 4.068, 12.985], [9.66, 3.036, 7.709], [7.43, 5.583, 10.11], [9.029, 7.041, 8.46], [10.364, 6.546, 5.929], [6.956, 3.012, 5.723], [6.589, 1.735, 8.384], [8.534, 3.008, 5.327], [9.867, 3.431, 6.134], [7.016, 3.73, 19.633], [6.382, 8.62, 10.429], [7.341, 9.453, 5.46], [5.957, 7.397, 23.84], [8.35, 9.146, 21.833], [3.15, 0.396, 23.788], [5.394, 4.047, 18.408], [5.628, 2.147, 22.029], [9.767, 0.393, 22.318], [5.957, 0.397, 23.84], [3.1, 9.148, 21.831], [0.328, 3.953, 18.468], [9.833, 2.03, 18.227], [1.679, 0.609, 19.757], [2.983, 2.183, 19.685], [9.886, 10.476, 13.608], [7.101, 9.146, 23.418], [4.293, 9.161, 18.306], [8.263, 2.037, 19.622], [4.515, 7.397, 22.313], [6.935, 2.151, 15.052], [2.888, 9.183, 19.763], [9.383, 5.708, 18.038], [6.935, 7.386, 19.871], [5.628, 5.646, 22.028], [3.099, 2.148, 21.831], [0.708, 0.393, 23.844], [3.099, 5.65, 21.831], [1.395, 5.652, 18.232], [8.398, 3.898, 23.792], [8.084, 5.632, 19.654], [1.853, 5.644, 23.418], [5.957, 3.898, 23.842], [0.378, 9.145, 22.03], [1.452, 9.155, 18.38], [7.102, 5.646, 23.419], [1.853, 2.144, 23.418], [9.499, 3.94, 20.075], [7.102, 2.146, 23.419], [0.707, 3.895, 23.846], [3.148, 3.896, 23.786], [9.46, 7.341, 20.119], [4.566, 2.146, 18.277], [8.349, 2.148, 21.834], [5.416, 7.385, 18.464], [9.502, 0.365, 20.181], [3.149, 7.397, 23.79], [9.765, 7.394, 22.319], [4.516, 3.898, 22.314], [1.922, 2.657, 17.802], [5.165, 7.155, 16.36], [2.462, 4.019, 13.382], [2.759, 5.671, 19.786], [0.377, 5.644, 22.032], [7.333, 1.623, 17.732], [10.022, 1.581, 14.935], [6.762, 5.661, 18.0], [0.377, 2.145, 22.033], [5.541, 0.339, 18.373], [4.24, 3.903, 20.163], [4.214, 0.426, 20.156], [0.709, 7.394, 23.843], [1.854, 9.143, 23.417], [9.765, 3.894, 22.319], [0.823, 0.438, 16.788], [8.398, 7.397, 23.793], [8.399, 0.395, 23.791], [5.583, 0.156, 16.261], [8.107, 9.111, 19.72], [4.517, 0.398, 22.315], [0.329, 7.451, 18.431], [5.628, 9.147, 22.028], [6.96, 0.361, 19.866], [8.349, 5.649, 21.833], [4.939, 4.171, 16.382], [4.227, 7.441, 20.196], [5.283, 5.617, 15.306], [0.515, 7.664, 16.459], [4.542, 5.545, 13.525], [0.912, 3.778, 15.678], [5.036, 0.419, 13.511], [8.693, 3.785, 16.431], [7.059, 5.386, 15.021], [3.466, 8.896, 13.009], [6.937, 7.094, 10.456], [0.971, 4.783, 14.075], [1.676, 3.834, 19.986], [8.426, 5.768, 16.242], [5.046, 1.548, 14.87], [9.744, 5.953, 14.997], [6.782, 9.082, 17.935], [1.447, 6.553, 14.178], [7.984, 7.575, 16.185], [8.373, 2.021, 16.1], [4.197, 5.701, 18.393], [0.267, 0.132, 18.557], [1.518, 1.981, 16.046], [6.913, 9.112, 15.876], [9.494, 9.22, 18.282], [1.722, 7.401, 20.015], [10.45, 4.361, 12.648]]}, "structure_after_r2SCAN": {"cell_angstrom": [10.5, 10.5, 29.0], "elements": "Si Si O O Si O Si O O O O O Si O O O Si O O O O Si O O Si O O O O O Si O O O O O O Si O O Si O O O Si O O O O O O Si O Si O O O Si O Si Si O Si Si Si Si Si O Si O Si O O O O Hf O Hf O O Hf O O Hf Hf Hf O Hf Hf O Hf O O O O O O O O Hf Hf O O O Hf Hf O Hf O O O O O Hf O O Hf Hf O O O Hf O O O O O Hf O O O Hf Hf O O O O Hf Hf Hf O O O O O Nb O O O O O O O O Ti O Ti Ti O O O O Nb O Ti Nb Nb O O O", "tags": "11101100101010010100111100111001100011101110011100100000011110100000011022212222111112112111122221212221221222112112221111211121112221221121212111111111111111111111111111", "positions_angstrom": [[0.922, 7.421, 10.216], [10.254, 4.638, 11.033], [9.863, 7.736, 9.72], [8.092, 8.083, 7.621], [0.059, 2.325, 8.874], [10.202, 8.415, 13.86], [3.524, 4.917, 7.647], [3.116, 3.634, 6.702], [1.422, -0.05, 12.889], [4.098, 6.416, 5.155], [3.428, 1.479, 15.241], [0.769, 2.7, 5.726], [2.309, 9.361, 12.08], [2.774, 8.664, 6.125], [2.64, 6.227, 7.288], [9.044, 0.262, 11.732], [5.498, 5.743, 5.787], [0.006, 3.304, 10.156], [1.29, 6.825, 5.199], [4.812, 10.078, 5.719], [4.987, 8.462, 9.446], [4.82, 3.653, 9.943], [0.792, 5.81, 10.514], [3.064, 9.922, 10.737], [6.309, 0.128, 5.913], [5.06, 5.32, 7.294], [5.929, 9.118, 11.694], [6.051, 8.53, 14.12], [5.213, 2.273, 9.159], [6.863, 2.955, 7.356], [2.055, 2.389, 6.682], [4.126, 3.459, 11.389], [2.215, 7.955, 9.293], [10.346, 6.828, 7.54], [1.585, 2.335, 8.24], [8.13, 5.674, 8.634], [8.443, 10.176, 15.021], [8.599, 0.373, 10.16], [7.617, 1.576, 9.629], [6.619, 6.899, 5.731], [0.361, 7.198, 14.681], [9.979, 0.83, 9.312], [3.632, 4.477, 9.182], [3.594, 10.123, 8.154], [2.75, 7.057, 5.894], [8.677, 5.074, 11.038], [6.185, 4.53, 10.144], [7.652, 9.547, 9.847], [6.418, 1.572, 5.154], [9.166, 7.465, 5.299], [5.088, 3.016, 13.721], [3.431, 10.082, 6.548], [10.021, 4.987, 5.789], [7.791, 7.989, 6.014], [2.642, 0.963, 6.184], [6.151, 4.342, 5.18], [6.517, 0.387, 7.498], [5.1, 9.28, 13.033], [1.248, 8.211, 11.602], [3.452, 9.073, 9.399], [3.989, 3.878, 12.93], [9.66, 3.036, 7.709], [7.432, 5.533, 10.107], [9.029, 7.041, 8.46], [10.364, 6.546, 5.929], [6.956, 3.012, 5.723], [6.589, 1.735, 8.384], [8.534, 3.008, 5.327], [9.867, 3.431, 6.134], [7.307, 3.606, 19.348], [6.406, 8.565, 10.28], [7.341, 9.453, 5.46], [6.233, 7.242, 23.507], [8.625, 8.991, 21.499], [3.425, 0.241, 23.454], [5.692, 3.855, 18.124], [5.904, 1.992, 21.696], [10.042, 0.238, 21.985], [6.232, 0.242, 23.507], [3.376, 8.993, 21.497], [0.634, 3.817, 18.024], [10.029, 1.872, 17.8], [1.958, 0.432, 19.436], [3.226, 2.034, 19.355], [10.0, 10.342, 13.434], [7.376, 8.991, 23.084], [4.556, 8.996, 17.986], [8.553, 1.907, 19.3], [4.791, 7.242, 21.98], [7.149, 1.985, 14.799], [3.153, 9.027, 19.433], [9.666, 5.594, 17.702], [7.226, 7.222, 19.524], [5.904, 5.491, 21.695], [3.375, 1.993, 21.498], [0.983, 0.238, 23.51], [3.375, 5.495, 21.498], [1.701, 5.518, 17.888], [8.673, 3.743, 23.459], [8.397, 5.474, 19.326], [2.128, 5.489, 23.085], [6.232, 3.743, 23.508], [0.653, 8.99, 21.697], [1.713, 9.006, 18.049], [7.378, 5.491, 23.085], [2.128, 1.99, 23.085], [9.797, 3.776, 19.698], [7.377, 1.991, 23.085], [0.983, 3.74, 23.513], [3.423, 3.742, 23.453], [9.747, 7.194, 19.799], [4.807, 1.991, 17.978], [8.625, 1.993, 21.5], [5.683, 7.231, 18.147], [9.804, 0.238, 19.834], [3.425, 7.242, 23.456], [10.04, 7.239, 21.985], [4.792, 3.743, 21.981], [2.149, 2.404, 17.506], [5.361, 6.968, 16.063], [2.503, 3.641, 13.544], [3.042, 5.506, 19.457], [0.653, 5.49, 21.698], [7.505, 1.544, 17.476], [10.228, 1.535, 14.665], [7.076, 5.502, 17.642], [0.652, 1.99, 21.7], [5.795, 0.196, 18.123], [4.517, 3.734, 19.85], [4.488, 0.261, 19.838], [0.984, 7.24, 23.51], [2.129, 8.988, 23.084], [10.04, 3.739, 21.986], [1.098, 0.265, 16.408], [8.674, 7.242, 23.46], [8.674, 0.24, 23.458], [5.816, 0.024, 16.008], [8.38, 8.963, 19.396], [4.792, 0.243, 21.982], [0.606, 7.287, 18.115], [5.903, 8.992, 21.694], [7.251, 0.212, 19.58], [8.625, 5.494, 21.5], [5.213, 3.967, 16.128], [4.51, 7.289, 19.87], [5.435, 5.426, 15.022], [0.768, 7.565, 16.156], [4.435, 5.41, 13.372], [0.93, 3.69, 15.76], [5.112, 0.366, 13.35], [8.734, 3.701, 16.171], [7.209, 5.314, 14.652], [3.554, 8.781, 12.987], [6.97, 7.054, 10.449], [1.005, 4.631, 14.043], [1.963, 3.687, 19.607], [8.489, 5.646, 16.01], [5.253, 1.487, 14.702], [9.898, 5.826, 14.811], [7.039, 8.97, 17.648], [1.572, 6.35, 13.931], [8.135, 7.46, 15.918], [8.589, 1.927, 15.857], [4.518, 5.521, 18.108], [0.55, -0.025, 18.214], [1.697, 1.841, 15.703], [7.122, 9.026, 15.603], [9.763, 9.082, 17.958], [2.007, 7.248, 19.682], [10.544, 4.256, 12.576]]}, "run_times": ["melt and quench of 2 cells with the learned potential PET-MAD, 64 runs (170 atoms): 3,146 to 6,176 s each on 4 vCPUs (AMD EPYC, Intel Xeon).", "r²SCAN relaxation, 128 runs (170 atoms): 121 to 944 s each on 16 vCPUs (AMD EPYC, Intel Xeon).", "HSE06 single point, 4 runs (170 atoms): 525 to 1,645 s each on 16 vCPUs (AMD EPYC, Intel Xeon)."]}